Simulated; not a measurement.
{"material": "amorphous C₆₇Si₃₃ at 2.594 g/cm³", "family": "covalent amorphous films", "design": {"base": "C", "second": "Si", "second_percent": 33, "third": null, "third_percent": 0, "fourth": null, "fourth_percent": 0, "packing": 94}, "nominal_atomic_percent": {"C": 67.0, "Si": 33.0}, "method": "One cell of this glass, which learned potentials quenched from the melt and DFT then relaxed. One cell's values scatter about the glass's. Springs hindered gas molecules from forming while it was hot, and where there is Si they also hinder any O from bonding to C or H. The density is an input. So fast a quench leaves far more dangling bonds than a real film has, and the composition may really crystallise or unmix. VASP then calculated the cells in r²SCAN+rVV10 at one k-point, without spin. A cell counts as relaxed if no force is over 0.15 eV/Å. A learned potential proposes how the ions follow a strain or a field, and directions in which it slides are pinned. That can leave one cell's modulus a fifth too high. The moduli are Voigt's averages, an upper bound. Neighbours are counted within 0.4 Å of the sum of their covalent radii but not across four-membered rings, and their means are over the atoms other than hydrogen. The mean bond length averages each kind of bond's median, and leaves out bonds to hydrogen. The formation energy is from the elements' crystals and molecules, whose runs had their own cutoff and k-meshes, with no correction. The electrons' responses are plain r²SCAN's. The spectrum is of independent electrons on a finer mesh, with the empty bands raised by HSE06's shift. The index is at 633 nm, from ε∞ in a finite field, with that spectrum's dispersion. A defect's absorption can pull a cell's index below √ε∞.", "check_against_measurements": {"summary": "Against measurements on deposited films, at their measured densities, this method's mean error, and its root-mean-square error in a change, were: Young's modulus 15% high and 31% (9 cases, and 4 with no value); index 31% high and 76% (10 cases, and 7 with no value); dielectric constant κ 4% low and 23% (13 cases, and 1 with no value). Over amorphous materials of all sorts, they were 1% high and 2% for 50 bond lengths, and 1% high and 13% for 53 coordination numbers. The index did no better than predicting no change. No formation energy or thermal conductivity was compared.", "properties": {"Young's modulus": {"bar": "missed, with an error in a change of 31%, against a bar of 22% and 143% for predicting no change", "least_change_taken_as_resolved": "37%"}, "dielectric constant κ": {"bar": "missed, with an error in a change of 23%, against a bar of 15% and 40% for predicting no change", "least_change_taken_as_resolved": "27%"}, "mean bond length": {"bar": "missed, with an error in a change of 2.7% among films, against a bar of 2% and 22% for predicting no change", "least_change_taken_as_resolved": "4%"}, "mean coordination number": {"bar": "missed, with an error in a change of 13% (15% among films), against a bar of 10% and 69% for predicting no change", "least_change_taken_as_resolved": "17%"}}, "failed": {"refractive index": "an error in a change of 76%, against a bar of 3.5% and 18% for predicting no change"}}, "atoms_in_the_cell": {"C": 67, "Si": 33}, "density_g_per_cm3": 2.594, "youngs_modulus_gpa": 235.592, "mean_coordination": 3.6, "mean_bond_length_angstrom": 1.799, "formation_energy_ev_per_atom": 0.5, "pressure_gpa": -5.374, "bulk_modulus_gpa": 131.937, "shear_modulus_gpa": 97.968, "failures": [], "structure_from_the_learned_potential": {"cubic_cell_side_angstrom": 10.349, "positions_angstrom": {"C": [[0.076, 2.937, 2.918], [4.403, 7.662, 9.68], [0.352, 7.041, 5.826], [7.383, 5.941, 6.397], [2.339, 3.553, 0.239], [0.096, 8.298, 2.166], [9.006, 6.197, 1.405], [3.138, 6.347, 7.176], [1.778, 0.433, 5.846], [2.732, 4.977, 7.224], [6.657, 9.625, 5.528], [5.205, 0.772, 0.809], [5.184, 6.39, 9.84], [6.031, 4.85, 8.09], [7.024, 3.593, 4.824], [1.734, 10.349, 1.56], [3.862, 3.603, 3.667], [6.575, 2.092, 6.783], [9.581, 7.94, 9.532], [3.433, 6.88, 5.947], [4.453, 0.046, 7.397], [3.284, 6.328, 4.598], [3.91, 6.024, 1.59], [0.383, 3.233, 7.482], [3.604, 8.325, 5.725], [0.422, 6.022, 3.749], [6.684, 1.209, 0.217], [0.511, 8.121, 4.802], [0.34, 7.47, 3.482], [8.276, 5.11, 1.107], [1.979, 1.317, 8.724], [7.097, 7.017, 8.522], [2.584, 1.298, 4.979], [5.949, 8.396, 1.981], [4.297, 0.214, 10.071], [2.714, 2.43, 1.061], [9.682, 10.008, 7.043], [7.532, 7.139, 7.189], [4.096, 1.116, 4.556], [7.052, 9.772, 8.715], [6.975, 3.324, 6.231], [6.88, 0.892, 9.094], [6.154, 6.005, 8.822], [5.211, 2.651, 8.572], [6.15, 6.105, 3.288], [0.496, 2.212, 3.952], [5.084, 5.733, 0.689], [9.666, 0.301, 1.428], [1.459, 6.359, 9.939], [0.426, 5.786, 5.15], [7.228, 4.562, 7.157], [4.589, 2.309, 3.688], [5.873, 7.583, 3.251], [4.329, 10.154, 3.69], [2.479, 3.565, 3.853], [4.859, 3.933, 8.268], [1.74, 1.459, 1.255], [7.311, 8.611, 1.191], [0.276, 7.204, 7.174], [6.219, 3.194, 1.698], [6.469, 1.926, 8.25], [1.873, 2.353, 4.372], [3.377, 4.041, 8.004], [2.045, 8.987, 8.509], [7.017, 2.591, 0.628], [7.147, 0.669, 3.017], [0.338, 9.786, 1.793]], "Si": [[2.42, 7.929, 4.286], [8.606, 3.491, 0.123], [8.01, 9.802, 4.169], [8.555, 7.861, 2.433], [2.901, 9.598, 6.866], [6.501, 2.43, 3.463], [10.337, 9.924, 5.264], [2.985, 9.362, 2.597], [4.225, 7.881, 1.246], [0.697, 1.253, 7.277], [2.272, 5.242, 0.863], [9.1, 4.151, 8.224], [1.9, 3.135, 8.846], [4.252, 5.461, 3.39], [5.163, 8.694, 4.672], [5.57, 10.194, 2.387], [7.757, 8.315, 9.719], [1.213, 4.432, 6.261], [3.918, 1.325, 8.597], [2.382, 10.278, 9.92], [0.21, 8.749, 8.128], [6.505, 5.046, 1.68], [7.863, 0.129, 1.384], [5.127, 9.355, 8.877], [0.092, 7.211, 0.633], [10.2, 6.246, 8.666], [1.139, 4.561, 2.849], [5.515, 0.727, 6.04], [2.737, 7.282, 8.82], [4.498, 2.291, 1.723], [7.065, 5.378, 4.708], [10.257, 2.054, 1.26], [7.737, 9.185, 7.018]]}}, "structure_relaxed_by_dft": {"cubic_cell_side_angstrom": 10.349, "positions_angstrom": {"C": [[0.098, 2.919, 2.981], [4.389, 7.644, 9.648], [0.391, 6.996, 5.805], [7.417, 5.926, 6.404], [2.392, 3.544, 0.222], [0.084, 8.302, 2.152], [9.019, 6.197, 1.408], [3.125, 6.301, 7.153], [1.916, 0.603, 5.992], [2.75, 4.914, 7.149], [6.623, 9.572, 5.527], [5.224, 0.79, 0.813], [5.176, 6.378, 9.83], [6.024, 4.841, 8.091], [7.016, 3.587, 4.829], [1.725, 10.339, 1.527], [3.875, 3.639, 3.603], [6.617, 2.073, 6.796], [9.598, 7.939, 9.51], [3.41, 6.885, 5.948], [4.492, 0.013, 7.406], [3.23, 6.372, 4.587], [3.886, 6.05, 1.567], [0.381, 3.196, 7.5], [3.562, 8.325, 5.72], [0.44, 6.027, 3.706], [6.641, 1.225, 0.213], [0.47, 8.13, 4.807], [0.384, 7.476, 3.461], [8.277, 5.115, 1.09], [1.961, 1.274, 8.76], [7.117, 7.0, 8.534], [2.633, 1.466, 5.155], [5.9, 8.407, 1.976], [4.291, 0.18, 10.089], [2.714, 2.429, 1.065], [9.686, 10.044, 7.015], [7.555, 7.123, 7.191], [4.068, 1.187, 4.557], [7.052, 9.757, 8.719], [6.985, 3.314, 6.234], [6.875, 0.867, 9.098], [6.148, 6.011, 8.815], [5.211, 2.637, 8.578], [6.133, 6.103, 3.296], [0.489, 2.246, 4.07], [5.074, 5.697, 0.665], [9.653, 0.302, 1.416], [1.46, 6.34, 9.924], [0.499, 5.741, 5.11], [7.221, 4.552, 7.16], [4.594, 2.334, 3.694], [5.814, 7.591, 3.267], [4.285, 10.201, 3.716], [2.507, 3.67, 3.815], [4.857, 3.919, 8.28], [1.725, 1.473, 1.282], [7.282, 8.615, 1.189], [0.318, 7.165, 7.155], [6.244, 3.186, 1.699], [6.466, 1.916, 8.264], [1.849, 2.674, 4.699], [3.379, 3.994, 7.959], [2.049, 8.968, 8.491], [7.044, 2.569, 0.636], [7.141, 0.657, 3.034], [0.327, 9.784, 1.779]], "Si": [[2.333, 7.971, 4.245], [8.645, 3.495, 0.135], [7.959, 9.741, 4.171], [8.545, 7.862, 2.404], [2.917, 9.619, 6.888], [6.506, 2.413, 3.467], [10.184, 9.977, 5.163], [2.961, 9.389, 2.594], [4.2, 7.897, 1.23], [0.665, 1.241, 7.311], [2.306, 5.243, 0.824], [9.133, 4.114, 8.227], [1.913, 3.104, 8.838], [4.261, 5.496, 3.346], [5.115, 8.703, 4.683], [5.542, 10.207, 2.41], [7.766, 8.304, 9.72], [1.265, 4.208, 6.101], [3.914, 1.291, 8.602], [2.378, 10.241, 9.938], [0.218, 8.741, 8.076], [6.504, 5.051, 1.657], [7.86, 0.129, 1.408], [5.134, 9.328, 8.9], [0.113, 7.217, 0.615], [10.226, 6.218, 8.664], [1.138, 4.574, 2.786], [5.541, 0.71, 6.057], [2.73, 7.266, 8.797], [4.5, 2.308, 1.723], [7.08, 5.387, 4.71], [10.263, 2.063, 1.317], [7.723, 9.166, 7.019]]}}, "run_times": ["melt and quenches on learned NEPs in LAMMPS, and an anneal on PET-MAD-S 1.6, 6 runs (100 atoms): 2,757 to 5,948 s each on 4 vCPUs (AMD EPYC, Intel Xeon).", "r²SCAN+rVV10 relaxation in VASP, 5 runs (100 atoms): 418 to 800 s each on 16 vCPUs (AMD EPYC).", "r²SCAN response to a field in VASP, 2 runs (100 atoms): 1,748 to 2,065 s each on 16 vCPUs (AMD EPYC).", "r²SCAN+rVV10 force constants in VASP, 2 runs (100 atoms): 467 to 761 s each on 16 vCPUs (AMD EPYC).", "r²SCAN+rVV10 elastic constants in VASP, 5 runs (100 atoms): 627 to 1,156 s each on 16 vCPUs (AMD EPYC).", "HSE06 levels in VASP, 3 runs (100 atoms): 88 to 136 s each on 16 vCPUs (AMD EPYC, Intel Xeon).", "r²SCAN optical spectrum in VASP, 3 runs (100 atoms): 343 to 435 s each on 16 vCPUs (AMD EPYC).", "r²SCAN response to a field in VASP, with no result: 54 s on 16 vCPUs (AMD EPYC)."]}